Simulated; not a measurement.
{"formula": "Sc8OsAg2", "space_group": "C2/m", "property": "plasma frequency and Fermi velocity", "method": {"name": "r²SCAN", "program": "The DFT code and BoltzTraP2 26.3.1", "known_error": "In our tests on 28 metals, its plasma frequencies missed the measured ones by 13% in the median and were mostly too high, most of all in the magnets Fe and FeSn, at 1.7 and 2.6 times the measured."}, "notes": ["BoltzTraP2 interpolated the bands from 5521 irreducible k-points. The sums over the Fermi surface are at 300 K, without spin–orbit coupling. The plasma frequency is Drude's, unscreened. All electrons are taken to have one mean free path λ, which isn't calculated. Correlations that make electrons heavier are left out."], "caution": "Some of these results are doubtful; see the notes after them.", "structure": {"cell": {"a": 15.981, "b": 4.872, "c": 6.458, "beta": 109.84}, "sites": [["Sc", "4i", 0.0955, 0, 0.4313], ["Sc", "4i", 0.1617, 0, 0.9602], ["Sc", "4i", 0.3073, 0, 0.7131], ["Sc", "4i", 0.4739, 0, 0.2036], ["Os", "2a", 0, 0, 0], ["Ag", "4i", 0.3184, 0, 0.3034]], "relaxed_in": "r²SCAN", "starting_structure": "a calculated one from the Open Quantum Materials Database"}, "values": {"plasma_frequency_eV": 0.96, "rms_fermi_velocity_1e5_m_per_s": 1.83, "resistivity_times_mean_free_path_1e-16_ohm_m2": 106, "lowest_plasma_frequency_eV": 0.75, "highest_plasma_frequency_eV": 1.1, "resistivity_times_mean_free_path_along_best_axis_1e-16_ohm_m2": 81.7, "resistivity_times_mean_free_path_along_worst_axis_1e-16_ohm_m2": 160}, "ground_state": {"method": "r²SCAN", "program": "dft", "energy_above_hull_meV_per_atom": 0, "magnetic_order": "none"}, "notes_on_the_results": {"notes": ["The plasma frequency is 1.10 eV along b, 0.99 at 33° from the normal to the ab plane and 0.75 at 14° from [10−1], with a root mean square of 0.96. On their own k-mesh, these sums have 0.23 states per eV and atom at the Fermi level.", "The resistivity times λ is 81.7 × 10⁻¹⁶ Ω m² along b, 102 at 27° from [101] and 160 at 21° from [10−1], with a harmonic mean of 106.", "In this method it has few carriers, whose number rests on a slight overlap of the bands, so these figures are only rough."]}, "run_times": {"this_property": ["r²SCAN single point with band energies, 13 runs (11 atoms, 200 k-points): from 15 s (bands at 320 k-points) to 49 s (bands at 1,046 k-points) on 16 vCPUs, summing to 5.4 min.", "BoltzTraP2, band interpolation and Boltzmann transport, 4 runs (11 atoms, 8 bands): from 3 s (94 irreducible k-points) to 29 s (2,093 irreducible k-points) on 4 vCPUs (AMD EPYC), summing to 39 s.", "BoltzTraP2, band interpolation and Boltzmann transport (11 atoms, 8 bands, 5,521 irreducible k-points): 70 s on 32 vCPUs (Intel Xeon).", "Together these used 2.1 vCPU-hours."]}}